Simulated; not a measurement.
{"formula": "SrCaCoO4", "space_group": "P-1", "property": "effective masses", "method": {"name": "r²SCAN+U without spin–orbit coupling or phonons, as the bare bands' conductivity masses, averaged over each edge's carriers at 300 K", "program": "The DFT code and BoltzTraP2 26.3.1"}, "notes": ["A carrier's mass is the harmonic mean over directions.", "The distance to the next band is the least at one k-point, among the states within 0.1 eV of the edge.", "The moments are held in their order, which a real crystal may have lost at 300 K. Another order, even of nearly the same energy, can halve or double a heavy mass.", "Values are capped at 50 mₑ. A heavier mass is only rough, and the interpolation's noise can make it far too light.", "These masses can depend strongly on the U, and with the same U two codes differed by a quarter in one of our tests. Real carriers in such a crystal may hop as small polarons, which are left out.", "The remaining notes are on the crystal's structure and ground state.", "In our tests on oxides, the gap in r²SCAN with a U missed measured ones by 0.5 eV on average, and was about as often too wide as too narrow.", "r²SCAN+U can choose the wrong magnetic order, or give one to a crystal that really has none."], "caution": "Some of these results are doubtful; see the notes after them.", "values": {"electron_mass_mₑ": "over 50", "electron_masses_by_direction_mₑ": {"at 17° from [1−1−1]": 28, "at 9° from [101]": "over 50", "at 21° from [11−1]": "over 50"}, "electron_density_of_states_mass_mₑ": 29, "effective_density_of_conduction_states_at_300_K_per_cm3": 3.9e+21, "distance_to_the_next_conduction_band_of_its_spin_eV": 0.0, "hole_mass_mₑ": 14, "hole_masses_by_direction_mₑ": {"at 5° from the normal to the ac plane": 7.2, "at 5° from the normal to the bc plane": 21, "at 6° from c": 30}, "hole_density_of_states_mass_mₑ": 13, "effective_density_of_valence_states_at_300_K_per_cm3": 1.2e+21, "distance_to_the_next_valence_band_of_its_spin_eV": 0.03}, "structure": {"cell": {"a": 5.62, "b": 5.678, "c": 6.803, "alpha": 91, "beta": 108.06, "gamma": 93.58}, "sites": [["Sr", "2i", 0.2287, 0.24, 0.4358], ["Ca", "2i", 0.3047, 0.228, 0.9599], ["Co", "2i", 0.244, 0.7473, 0.1842], ["O", "2i", 0.0456, 0.7659, 0.3431], ["O", "2i", 0.0586, 0.7653, 0.9241], ["O", "2i", 0.4549, 0.5137, 0.2317], ["O", "2i", 0.4764, 0.9944, 0.241]], "relaxed_in": "r²SCAN+U (U = 2.3 eV on Co)", "starting_structure": "a calculated one from the Alexandria database"}, "ground_state": {"method": "r²SCAN+U", "program": "dft", "energy_above_hull_meV_per_atom": 92, "magnetic_order": "antiferromagnetic"}, "notes_on_the_results": {"notes": ["Electrons: 28.0 mₑ at 17° from [1−1−1], 93 at 9° from [101] and 250 at 21° from [11−1], with a harmonic mean of 59. Their density-of-states mass, with all bands and valleys, is 28.8 mₑ. At the edge's own wavevector, the next band of its spin lies 0.03 eV higher. Among the states within 0.1 eV of the edge, that vertical distance falls to zero.", "The gap of these bands, 1.82 eV, is well under HSE06's, 3.14, but HSE06 can overstate the gaps of such compounds, so either may be the nearer.", "The magnetic cell is twice as large as the crystal's primitive cell. That folds the bands, so the next band can be the same one, brought from another wavevector.", "The remaining notes are on the crystal's structure and ground state.", "The crystal's relaxation began in space group P2_1/m with 14 atoms in the primitive cell, and didn't keep that symmetry."], "on_the_method": {"known_error": "We have no test on magnets or on bands as narrow as its electrons' and holes', whose masses depend strongly on the functional and the U, and whose real carriers often hop as small polarons."}}, "run_times": {"this_property": ["r²SCAN+U single point with band energies, 5 runs (28 atoms, 96 k-points, spin-polarised): from 28 s (bands at 2 k-points) to 2.0 min (bands at 293 k-points) on 16 vCPUs (AMD EPYC), summing to 6.9 min.", "BoltzTraP2, band interpolation and Boltzmann transport (28 atoms, 22 bands, 324 irreducible k-points): 9 s on 4 vCPUs (AMD EPYC).", "Together these used 1.8 vCPU-hours."]}}